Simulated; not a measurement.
{"material": "amorphous SiO₂/largely crystalline HfO₂ with an oxide layer of 75% Sn and 25% Na", "family": "dipole layers between amorphous silica and largely crystalline hafnia", "design": {"dopant": "Na", "codopant": "Sn", "share": 75}, "added_cations_1e14_per_cm2": {"Na": 1.81, "Sn": 5.44}, "method": "Learned potentials made this structure. NEP89 quenched the two films, and PET-MAD relaxed them, and then, with every mass set to 25 u, melted the middle of the stack at 5000 K, held it at 3200 K for 4.5 ps, cooled it to 1400 K in 9 ps and then to 100 K, and relaxed it. r²SCAN at 500 eV (PAW, Γ point, dipole correction) then relaxed it for up to 12 steps, towards 0.12 eV/Å. Atoms tagged 0 stayed where the potentials put them, and those tagged 2 moved as one body. The undoped stacks' and crystalline oxides' values were calculated beforehand in the DFT code, with the same PAW files. A threshold shift is the vacuum step of a blank, which is the same stack with a layer of HfO₂, less this stack's.", "check_against_measurements": "This method missed its check: for six elements, differences between mean shifts were 0.32 V off, where 0.25 was allowed and predicting no change gives 0.44. That supports a large change's direction, and not its size. The other quantities are unchecked. No measured shift was compared for Na. No measured shift was compared for Sn.", "limits": "There is no silicon channel, gate metal or fixed charge, and the layer was put at the interface by hand. The potentials have no explicit long-range electrostatics. PET-MAD's energies favour large dipoles more than r²SCAN's do, so it probably exaggerates differences between layers. The slab's free faces can set its gap. The melt's height is fixed by an assumed volume for each oxide, which the added thickness mostly repeats.", "note": "This is one small glass. Its step scatters from glass to glass by 0.6 to 1.2 V, depending on the layer, so only the mean of many is a prediction. A state's shares are as the DFT code divides it among the atoms, and another division would give other shares.", "zero_of_the_shifts": "The blank only adds HfO₂ to HfO₂, which should shift nothing, yet its vacuum step lies 0.26 ± 0.05 V from that of the stack with no layer, for an unknown cause. So the zero of these shifts is unsure by about that much, and those from the blank were mostly more negative than the measured ones.", "threshold_shift_of_all_cells_V": {"mean": -0.454, "standard_error": 0.077, "cells": 123, "mean_from_the_stack_with_no_layer": -0.196}, "r2SCAN": {"vacuum_step_hafnia_less_silica_eV": -0.895, "slab_gap_eV": 3.095, "highest_filled_state_shares": {"Si": 0.0, "O": 0.96, "Hf": 0.03, "Sn": 0.01, "Na": 0.0}, "lowest_empty_state_shares": {"Si": 0.04, "O": 0.6, "Hf": 0.01, "Sn": 0.33, "Na": 0.02}, "threshold_shift_V": -0.9, "largest_force_left_eV_per_angstrom": 0.728, "dopants": {"Na": {"effective_coordination_number": 2.49, "oxygen_bond_angstrom": 2.255, "share_of_its_oxygens_on_Si": 0.2, "share_of_its_oxygens_on_Hf": 0.6}, "Sn": {"effective_coordination_number": 4.4, "oxygen_bond_angstrom": 1.984, "share_of_its_oxygens_on_Si": 0.19, "share_of_its_oxygens_on_Hf": 0.62}}, "Si_O_Si_bridges": 46, "oxygens_on_one_Si": 4, "O_O_bonds": 0}, "structure_from_the_learned_potentials": {"cell_angstrom": [10.5, 10.5, 29.0], "elements": "Si O O Si O O Si O O O O O O O O O O O Si Si O Si O O O O Si Si O O Si O O Si Si O Si O Si Si O O O O Si Si O O O O O O O Si Si O O O Si Si Si O O Si O O O Si O O O Si O O O O Hf O O O O Hf O O O O Hf O O O O O O Hf O Hf O O Hf O O O O Hf Hf Hf Hf Hf O Hf Hf Hf Hf O Hf Hf Hf O Hf O O O O Hf O Hf O O O O O O O O O O Hf O O Hf O Hf O O O O O Sn Sn O O O O O O O Na Sn Sn O O O Na Sn Sn", "tags": "001001101000110110010000100110111011001001111000011011011100100101110101111211211112112222121222212212221121211121221122111221112212122211222112111111111111111111111", "positions_angstrom": [[9.808, 4.388, 5.953], [6.827, 3.411, 7.747], [10.054, 6.333, 11.934], [0.954, 9.727, 6.401], [6.502, 7.398, 5.405], [4.987, 6.767, 9.818], [2.949, 4.453, 9.015], [2.878, 5.903, 8.309], [8.674, 7.317, 9.732], [0.759, 0.532, 5.415], [5.803, 4.938, 5.957], [9.678, 7.114, 7.408], [4.675, 5.6, 12.167], [4.3, 0.912, 11.466], [9.866, 4.404, 7.568], [3.096, 8.394, 9.096], [7.032, 0.303, 11.285], [4.779, 7.23, 7.242], [6.358, 0.833, 6.389], [8.637, 0.189, 11.066], [8.28, 4.0, 5.559], [10.03, 7.358, 5.845], [0.396, 3.266, 5.46], [7.738, 0.859, 7.287], [6.223, 4.547, 10.132], [0.888, 8.255, 5.719], [6.811, 3.658, 6.15], [10.111, 6.868, 10.341], [2.255, 9.86, 11.089], [4.859, 0.7, 7.105], [0.13, 4.119, 8.919], [2.766, 7.286, 11.457], [6.156, 2.499, 12.396], [3.263, 0.778, 7.539], [5.831, 3.436, 9.03], [2.87, 4.684, 10.619], [3.914, 7.117, 8.585], [10.159, 9.804, 7.423], [5.851, 1.429, 11.269], [6.037, 6.415, 6.6], [4.265, 3.652, 8.566], [10.04, 5.356, 14.177], [5.944, 2.014, 9.756], [1.635, 3.655, 8.602], [3.106, 5.751, 11.81], [0.844, 1.93, 6.265], [7.196, 6.24, 7.758], [6.655, 10.052, 5.408], [10.175, 5.834, 5.279], [1.682, 1.848, 11.151], [0.192, 5.536, 9.678], [2.39, 1.992, 6.828], [0.664, 8.046, 10.124], [2.866, 0.805, 10.712], [7.415, 8.677, 5.802], [9.556, 1.35, 11.82], [10.024, 3.027, 9.935], [3.139, 0.944, 9.131], [9.21, 0.554, 7.934], [8.287, 7.394, 8.177], [0.162, 2.411, 11.294], [6.299, 2.237, 5.544], [8.869, 8.301, 5.157], [2.197, 8.405, 10.453], [10.222, 1.77, 7.465], [7.06, 6.458, 11.724], [0.989, 8.43, 18.259], [5.788, 5.872, 10.953], [7.6, 8.695, 7.444], [9.012, 0.343, 9.501], [2.43, 9.941, 7.069], [0.44, 5.164, 12.89], [0.8, 3.146, 18.211], [2.347, 4.614, 16.424], [6.166, 5.509, 20.136], [6.159, 9.088, 23.831], [6.186, 4.324, 18.248], [4.352, 8.384, 18.121], [2.661, 9.09, 23.833], [0.77, 5.632, 18.306], [2.718, 8.068, 19.967], [8.051, 0.42, 15.981], [8.096, 0.016, 14.08], [4.406, 6.685, 21.829], [9.61, 2.817, 20.051], [9.438, 8.005, 19.656], [4.404, 2.687, 23.405], [9.658, 6.649, 23.79], [0.908, 9.409, 22.02], [2.658, 3.835, 23.843], [9.601, 5.503, 20.224], [6.155, 1.394, 23.776], [9.564, 9.39, 16.543], [2.658, 0.024, 22.3], [0.9, 1.439, 21.82], [6.16, 0.025, 22.303], [4.404, 1.434, 21.819], [8.256, 7.671, 14.238], [9.659, 0.029, 22.306], [9.659, 9.092, 23.838], [5.783, 4.396, 16.038], [4.409, 9.407, 22.014], [7.908, 1.438, 21.824], [4.41, 7.941, 23.41], [0.902, 1.741, 19.714], [7.866, 1.7, 19.694], [0.905, 2.687, 23.41], [2.471, 4.406, 18.487], [6.153, 3.836, 23.833], [0.939, 7.012, 19.72], [7.865, 6.745, 19.761], [9.633, 4.251, 18.607], [7.911, 7.941, 23.41], [6.373, 8.045, 19.524], [6.156, 5.275, 22.309], [2.656, 5.276, 22.315], [4.428, 6.958, 19.642], [4.403, 5.535, 18.26], [0.908, 7.943, 23.415], [9.656, 1.396, 23.78], [7.91, 5.581, 18.131], [2.632, 0.324, 20.122], [4.386, 0.434, 18.187], [9.658, 5.279, 22.316], [7.911, 6.687, 21.828], [2.695, 9.563, 18.426], [9.709, 0.3, 20.19], [6.141, 0.346, 20.139], [7.909, 4.161, 22.023], [7.912, 9.41, 22.018], [2.615, 5.602, 20.165], [2.658, 6.648, 23.786], [4.322, 2.448, 14.566], [2.654, 1.394, 23.771], [0.907, 4.162, 22.028], [6.161, 6.645, 23.78], [5.966, 9.669, 18.318], [7.09, 2.05, 15.616], [4.403, 4.158, 22.018], [7.906, 2.689, 23.41], [9.655, 3.838, 23.842], [4.357, 1.757, 19.683], [2.65, 2.875, 19.918], [0.904, 6.69, 21.832], [9.971, 1.383, 15.772], [6.092, 2.862, 19.719], [4.252, 3.064, 17.921], [3.931, 3.693, 16.006], [9.806, 9.604, 18.526], [7.979, 3.081, 18.123], [2.031, 5.408, 12.98], [7.984, 0.198, 18.271], [0.208, 3.644, 12.361], [6.415, 9.768, 16.432], [2.568, 9.979, 16.366], [0.676, 9.495, 14.08], [9.502, 3.033, 14.444], [6.218, 3.102, 14.265], [9.34, 9.142, 13.57], [7.685, 4.259, 13.763], [0.86, 0.442, 18.148], [9.152, 9.262, 11.616], [4.519, 0.135, 15.45], [0.747, 10.408, 15.866], [8.227, 6.025, 13.288]]}, "structure_after_r2SCAN": {"cell_angstrom": [10.5, 10.5, 29.0], "elements": "Si O O Si O O Si O O O O O O O O O O O Si Si O Si O O O O Si Si O O Si O O Si Si O Si O Si Si O O O O Si Si O O O O O O O Si Si O O O Si Si Si O O Si O O O Si O O O Si O O O O Hf O O O O Hf O O O O Hf O O O O O O Hf O Hf O O Hf O O O O Hf Hf Hf Hf Hf O Hf Hf Hf Hf O Hf Hf Hf O Hf O O O O Hf O Hf O O O O O O O O O O Hf O O Hf O Hf O O O O O Sn Sn O O O O O O O Na Sn Sn O O O Na Sn Sn", "tags": "001001101000110110010000100110111011001001111000011011011100100101110101111211211112112222121222212212221121211121221122111221112212122211222112111111111111111111111", "positions_angstrom": [[9.808, 4.388, 5.953], [6.827, 3.411, 7.747], [9.992, 6.354, 11.914], [0.954, 9.727, 6.401], [6.502, 7.398, 5.405], [4.961, 6.814, 9.841], [2.945, 4.456, 9.027], [2.878, 5.903, 8.309], [8.659, 7.35, 9.736], [0.759, 0.532, 5.415], [5.803, 4.938, 5.957], [9.678, 7.114, 7.408], [4.595, 5.617, 12.192], [4.234, 1.069, 11.518], [9.866, 4.404, 7.568], [3.057, 8.381, 9.078], [6.979, 0.533, 11.43], [4.779, 7.23, 7.242], [6.358, 0.833, 6.389], [8.542, 0.282, 11.076], [8.28, 4.0, 5.559], [10.03, 7.358, 5.845], [0.396, 3.266, 5.46], [7.738, 0.859, 7.287], [6.205, 4.627, 10.113], [0.888, 8.255, 5.719], [6.811, 3.658, 6.15], [10.096, 6.907, 10.358], [2.336, 9.86, 11.112], [4.859, 0.7, 7.105], [0.128, 4.165, 8.926], [2.715, 7.274, 11.439], [5.954, 2.745, 12.552], [3.263, 0.778, 7.539], [5.833, 3.484, 9.035], [2.843, 4.677, 10.636], [3.914, 7.117, 8.585], [10.159, 9.804, 7.423], [5.777, 1.634, 11.398], [6.037, 6.415, 6.6], [4.265, 3.652, 8.566], [9.781, 5.251, 14.081], [5.94, 2.125, 9.857], [1.626, 3.67, 8.608], [3.007, 5.744, 11.845], [0.844, 1.93, 6.265], [7.196, 6.24, 7.758], [6.655, 10.052, 5.408], [10.175, 5.834, 5.279], [1.61, 1.821, 11.09], [0.207, 5.601, 9.652], [2.39, 1.992, 6.828], [0.618, 8.129, 10.174], [2.85, 0.838, 10.716], [7.415, 8.677, 5.802], [9.502, 1.403, 11.795], [9.985, 3.068, 9.908], [3.156, 0.938, 9.135], [9.21, 0.554, 7.934], [8.287, 7.394, 8.177], [0.118, 2.436, 11.269], [6.299, 2.237, 5.544], [8.869, 8.301, 5.157], [2.182, 8.421, 10.449], [10.222, 1.77, 7.465], [6.993, 6.458, 11.774], [-0.01, 8.717, 18.668], [5.712, 5.898, 10.979], [7.6, 8.695, 7.444], [8.938, 0.316, 9.503], [2.43, 9.941, 7.069], [0.298, 5.178, 12.838], [-0.21, 3.41, 18.541], [1.473, 4.69, 16.678], [5.158, 5.8, 20.501], [5.154, 9.384, 24.194], [5.254, 4.579, 18.617], [3.353, 8.628, 18.49], [1.656, 9.387, 24.196], [-0.199, 5.894, 18.622], [1.728, 8.328, 20.349], [7.042, 0.506, 16.2], [7.196, -0.13, 14.359], [3.401, 6.982, 22.191], [8.622, 3.098, 20.424], [8.426, 8.283, 20.003], [3.399, 2.984, 23.768], [8.652, 6.946, 24.152], [-0.097, 9.706, 22.382], [1.652, 4.132, 24.205], [8.638, 5.801, 20.59], [5.15, 1.691, 24.138], [8.634, 9.606, 16.882], [1.653, 0.321, 22.662], [-0.105, 1.736, 22.182], [5.155, 0.322, 22.665], [3.398, 1.731, 22.182], [8.263, 7.658, 14.378], [8.654, 0.326, 22.668], [8.654, 9.389, 24.2], [5.079, 4.666, 16.529], [3.404, 9.704, 22.376], [6.903, 1.735, 22.186], [3.404, 8.238, 23.772], [-0.084, 2.024, 20.069], [6.882, 1.95, 20.045], [-0.1, 2.984, 23.772], [1.495, 4.655, 18.762], [5.147, 4.132, 24.195], [-0.05, 7.262, 20.077], [6.87, 7.025, 20.142], [8.643, 4.524, 19.0], [6.905, 8.238, 23.773], [5.376, 8.31, 19.889], [5.151, 5.572, 22.671], [1.651, 5.573, 22.678], [3.42, 7.194, 19.997], [3.397, 5.783, 18.584], [-0.097, 8.24, 23.777], [8.651, 1.693, 24.143], [6.959, 5.842, 18.528], [1.617, 0.613, 20.481], [3.415, 0.672, 18.562], [8.653, 5.576, 22.679], [6.906, 6.984, 22.19], [1.714, 9.822, 18.825], [8.697, 0.581, 20.53], [5.168, 0.616, 20.493], [6.903, 4.458, 22.385], [6.907, 9.707, 22.38], [1.618, 5.856, 20.492], [1.653, 6.945, 24.148], [3.584, 3.318, 14.487], [1.649, 1.69, 24.133], [-0.098, 4.459, 22.39], [5.156, 6.942, 24.143], [4.986, 9.905, 18.688], [5.918, 2.04, 15.704], [3.398, 4.455, 22.38], [6.901, 2.986, 23.772], [8.65, 4.135, 24.204], [3.401, 2.032, 20.022], [1.685, 3.15, 20.19], [-0.101, 6.987, 22.194], [8.861, 1.608, 16.148], [5.124, 3.13, 20.105], [3.376, 3.29, 18.198], [3.226, 4.083, 16.289], [8.789, 9.871, 18.872], [7.009, 3.322, 18.472], [1.886, 5.485, 13.001], [6.983, 0.454, 18.578], [0.22, 3.676, 12.285], [5.454, 9.855, 16.788], [1.592, 10.276, 16.777], [-0.077, 10.08, 14.424], [8.957, 3.654, 15.421], [5.574, 3.444, 14.389], [8.741, 9.416, 13.741], [7.084, 4.684, 14.396], [-0.159, 0.729, 18.494], [8.906, 9.369, 11.769], [3.566, 0.03, 15.737], [-0.23, 10.746, 16.306], [8.019, 6.048, 13.406]]}, "run_times": ["melt and quench of 2 cells with the learned potential PET-MAD, 64 runs (165 atoms): 2,116 to 9,102 s each on 4 vCPUs (AMD EPYC, Intel Xeon).", "r²SCAN relaxation, 128 runs (165 atoms): 138 to 1,027 s each on 16 vCPUs (AMD EPYC, Intel Xeon).", "HSE06 single point, 4 runs (165 atoms): 750 to 912 s each on 16 vCPUs (Intel Xeon)."]}